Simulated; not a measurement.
{"material": "amorphous Ca₀.₇Si₀.₃O₁.₃ on Ga₂AsP", "family": "amorphous insulators on silicon, germanium and other cubic channels", "design": {"channel": "Ga2AsP", "host": "Ca", "guest": "Si", "share": 0.3, "nitrogen": 0}, "what": "one periodic stack of amorphous Ca₀.₇Si₀.₃O₁.₃ and Ga₂AsP(001), with two interfaces", "formula": "Ca42Ga48As20O90P20Si18", "method": "A stack is periodic, with two abrupt interfaces on Ga₂AsP(001), and has no native oxide, interlayer, hydrogen or fixed charge. Both of the channel's faces end in Ga. The insulator has just enough extra anions to take the electrons of the faces' cut bonds. The channel is an unstrained, ordered cell of eight atoms, and not a random alloy. The insulator was melted and quenched between the faces by the learned potential PET-MAD, with every mass set to 25 u, under restraints that keep the channel whole, its back bonds free of anions, the anions apart and the film unpolarised. Then r²SCAN relaxed it for up to about eight steps at one k-point, with the channel's inner planes held, and lined up the two sides by the potentials at their atoms. The insulator's edges are medians over 6 cells of the glass alone, which PET-MAD quenched and r²SCAN relaxed. They are from PBE0 with 1/ε∞ of exact exchange, in one snapshot of PET-MAD's zero-point and 300 K vibrations. The channel's edges are HSE06's at r²SCAN's lattice, with the valence edge raised as spin–orbit coupling raises r²SCAN's. The code is our DFT code, but for the channel's lattice and spin–orbit shift and the glass's ε∞, which are VASP's.", "check_against_measurements": {"summary": "This method failed its check, against internal photoemission from one group on 12 channels and photoemission from seven groups on silicon. Between channels, a change in the insulator's conduction edge over the channel's valence edge was 0.68 eV off (root mean square), where 0.5 was allowed and predicting no change gives 0.70. A change of insulator was 0.69 eV off for electrons, against 0.64, and 0.87 for holes, against 0.92. Without silica, both were about twice as far off as predicting no change. Against internal photoemission, the conduction edges of insulators other than silica lay 0.5 eV too low on silicon, on average, and 0.5 eV too high on germanium. Barriers for holes were 0.7 eV too high on average, and Al₂O₃'s and HfO₂'s on silicon 0.9 to 2.3 eV too high. Nine of the alloy channels weren't compared, SiGe among them. The channel's gap, which the barrier for electrons subtracts, is unchecked, as are the density, the permittivity and the bonds.", "properties": {}}, "caveats": ["The potential feels no long-range field, and it sets where the ions near the interface end up, and so the interface's dipole. Melting eight pairs again in r²SCAN moved their mean barriers by up to 0.7 eV, and the standard errors leave that out.", "A stack has a gap if r²SCAN gives it over 0.3 eV at its one k-point. The others are averaged in, and the mean is unsound if they are the majority.", "By our own rule, a cell is partly crystallised if its cations' strongest Bragg peak is over half a perfect crystal's. Glassy ones have 0.15 to 0.4 of it, and some lie between.", "The hybrid's gaps of these glasses can miss those of real films by about 2 eV either way. Silica's is 9.9 eV against a measured 8.9 (Afanas'ev and Stesmans, 2000)."], "this_stack": {"electron_barrier_ev": 1.657, "hole_barrier_ev": 2.869, "r2scan_gap_at_one_k_point_ev": 1.817}, "mean_of_all_stacks": {"electron_barrier_ev": 1.758, "hole_barrier_ev": 2.765, "percent_with_a_gap": 100.0}, "partly_crystallised": false, "strongest_bragg_peak_of_the_cations": 0.178, "mean_atom_of_the_channel_faces": {"bonds_to_insulator_anions": 2.0, "bonds_to_insulator_cations": 0.0, "bonds_along_the_face": 0.0, "share_with_under_four_bonds": 0.125}, "largest_force_left_ev_angstrom": 0.258, "quench_ps": 13.8, "structure_from_learned_potential": {"lattice_angstrom": [[11.115, 0.0, 0.0], [0.0, 11.115, 0.0], [0.0, 0.0, 35.299]], "sites_fractional": [["Ga", 0.9902, 0.9747, 0.3857], ["Ga", 0.2974, 0.2804, 0.4011], ["Ga", 0.0193, 0.5073, 0.393], ["Ga", 0.2913, 0.7971, 0.3949], ["Ga", 0.511, 0.0041, 0.3873], ["Ga", 0.7074, 0.2308, 0.3976], ["Ga", 0.5076, 0.4919, 0.3903], ["Ga", 0.7185, 0.7157, 0.3924], ["P", 0.1398, 0.3716, 0.3593], ["As", 0.3747, 0.1334, 0.3539], ["P", 0.1376, 0.8756, 0.3529], ["As", 0.3771, 0.6316, 0.3569], ["P", 0.6285, 0.3682, 0.3518], ["As", 0.8715, 0.1326, 0.3594], ["P", 0.6321, 0.8696, 0.354], ["As", 0.8752, 0.6195, 0.3537], ["Ga", 0.0103, 0.2529, 0.3176], ["Ga", 0.2485, 0.0079, 0.3141], ["Ga", 0.0043, 0.7472, 0.3151], ["Ga", 0.2474, 0.5033, 0.317], ["Ga", 0.5039, 0.2498, 0.3137], ["Ga", 0.7501, 0.0018, 0.3156], ["Ga", 0.5051, 0.7486, 0.315], ["Ga", 0.7476, 0.4989, 0.3142], ["P", 0.125, 0.125, 0.2755], ["As", 0.375, 0.375, 0.2755], ["P", 0.125, 0.625, 0.2755], ["As", 0.375, 0.875, 0.2755], ["P", 0.625, 0.125, 0.2755], ["As", 0.875, 0.375, 0.2755], ["P", 0.625, 0.625, 0.2755], ["As", 0.875, 0.875, 0.2755], ["Ga", 0.0044, 0.0, 0.2362], ["Ga", 0.2456, 0.25, 0.2362], ["Ga", 0.0044, 0.5, 0.2362], ["Ga", 0.2456, 0.75, 0.2362], ["Ga", 0.5044, 0.0, 0.2362], ["Ga", 0.7456, 0.25, 0.2362], ["Ga", 0.5044, 0.5, 0.2362], ["Ga", 0.7456, 0.75, 0.2362], ["P", 0.125, 0.375, 0.1968], ["As", 0.375, 0.125, 0.1968], ["P", 0.125, 0.875, 0.1968], ["As", 0.375, 0.625, 0.1968], ["P", 0.625, 0.375, 0.1968], ["As", 0.875, 0.125, 0.1968], ["P", 0.625, 0.875, 0.1968], ["As", 0.875, 0.625, 0.1968], ["Ga", 0.0044, 0.25, 0.1574], ["Ga", 0.2456, 0.0, 0.1574], ["Ga", 0.0044, 0.75, 0.1574], ["Ga", 0.2456, 0.5, 0.1574], ["Ga", 0.5044, 0.25, 0.1574], ["Ga", 0.7456, 0.0, 0.1574], ["Ga", 0.5044, 0.75, 0.1574], ["Ga", 0.7456, 0.5, 0.1574], ["P", 0.125, 0.125, 0.1181], ["As", 0.375, 0.375, 0.1181], ["P", 0.125, 0.625, 0.1181], ["As", 0.375, 0.875, 0.1181], ["P", 0.625, 0.125, 0.1181], ["As", 0.875, 0.375, 0.1181], ["P", 0.625, 0.625, 0.1181], ["As", 0.875, 0.875, 0.1181], ["Ga", 0.0004, 0.0057, 0.0783], ["Ga", 0.239, 0.2513, 0.08], ["Ga", 0.0058, 0.5032, 0.0777], ["Ga", 0.2486, 0.7448, 0.0774], ["Ga", 0.5083, 0.9959, 0.0787], ["Ga", 0.7504, 0.247, 0.0801], ["Ga", 0.4993, 0.5088, 0.0798], ["Ga", 0.7476, 0.752, 0.076], ["P", 0.127, 0.3734, 0.0388], ["As", 0.3715, 0.1273, 0.0417], ["P", 0.1156, 0.8699, 0.0385], ["As", 0.3839, 0.6301, 0.0342], ["P", 0.6334, 0.3874, 0.0472], ["As", 0.866, 0.1212, 0.0376], ["P", 0.6304, 0.8859, 0.0373], ["As", 0.8752, 0.6199, 0.0363], ["Ga", 0.9726, 0.2708, 0.0026], ["Ga", 0.2672, 0.9708, 0.0087], ["Ga", 0.9637, 0.778, 0.9977], ["Ga", 0.2755, 0.472, 1.0], ["Ga", 0.5248, 0.2557, 0.0124], ["Ga", 0.7306, 0.0172, 0.9892], ["Ga", 0.5452, 0.7413, 0.9966], ["Ga", 0.7285, 0.4953, 0.9961], ["O", 0.2153, 0.2416, 0.9075], ["Si", 0.0953, 0.4049, 0.7874], ["Ca", 0.1923, 0.1873, 0.8435], ["O", 0.0854, 0.6593, 0.8832], ["Ca", 0.7293, 0.2501, 0.9379], ["O", 0.7937, 0.0453, 0.6553], ["O", 0.9862, 0.277, 0.5773], ["O", 0.8805, 0.6244, 0.9158], ["O", 0.772, 0.7924, 0.6245], ["O", 0.3608, 0.5861, 0.5831], ["O", 0.7592, 0.4814, 0.8434], ["O", 0.0154, 0.715, 0.469], ["Ca", 0.9538, 0.1361, 0.621], ["O", 0.734, 0.2963, 0.7995], ["O", 0.1584, 0.5553, 0.6615], ["O", 0.8481, 0.023, 0.5669], ["O", 0.3454, 0.5844, 0.8496], ["O", 0.8219, 0.4102, 0.5048], ["Ca", 0.3388, 0.9425, 0.4725], ["O", 0.7113, 0.2576, 0.8726], ["Ca", 0.9624, 0.6842, 0.7702], ["O", 0.186, 0.9014, 0.7396], ["Si", 0.7475, 0.6453, 0.6193], ["O", 0.7979, 0.1208, 0.7272], ["O", 0.0321, 0.3232, 0.8213], ["O", 0.829, 0.5579, 0.6469], ["Ca", 0.7072, 0.5025, 0.7756], ["Ca", 0.9994, 0.5049, 0.9541], ["O", 0.791, 0.6151, 0.5757], ["Si", 0.4961, 0.4153, 0.9447], ["Ca", 0.3596, 0.1695, 0.9445], ["Ca", 0.5084, 0.2311, 0.463], ["O", 0.6034, 0.6162, 0.6265], ["O", 0.7856, 0.7211, 0.797], ["Si", 0.5545, 0.3002, 0.7114], ["O", 0.4869, 0.299, 0.9178], ["O", 0.0243, 0.3865, 0.7475], ["Ca", 0.9011, 0.8556, 0.6736], ["Si", 0.413, 0.9023, 0.928], ["Ca", 0.1966, 0.7, 0.8319], ["O", 0.6331, 0.3575, 0.5982], ["Si", 0.7715, 0.2842, 0.4871], ["O", 0.5998, 0.1156, 0.4156], ["Ca", 0.5175, 0.2406, 0.5608], ["O", 0.5202, 0.8312, 0.9513], ["Ca", 0.1742, 0.3561, 0.5713], ["O", 0.0224, 0.1302, 0.8882], ["O", 0.8616, 0.3797, 0.9814], ["Ca", 0.4323, 0.9235, 0.8419], ["O", 0.9551, 0.9179, 0.4313], ["O", 0.8611, 0.2692, 0.6677], ["O", 0.8479, 0.8752, 0.9783], ["Ca", 0.775, 0.5254, 0.4513], ["Ca", 0.5437, 0.5767, 0.8684], ["O", 0.1214, 0.5423, 0.5522], ["Si", 0.1679, 0.0039, 0.7056], ["Si", 0.6487, 0.7515, 0.8141], ["O", 0.5012, 0.0307, 0.5716], ["Si", 0.1408, 0.6715, 0.4476], ["Ca", 0.1628, 0.7231, 0.6932], ["Ca", 0.0012, 0.1356, 0.5307], ["O", 0.4028, 0.9092, 0.4131], ["O", 0.9984, 0.3617, 0.907], ["O", 0.6347, 0.4157, 0.9591], ["Ca", 0.7025, 0.4057, 0.6568], ["Si", 0.1765, 0.9082, 0.6283], ["O", 0.1417, 0.0385, 0.6105], ["O", 0.609, 0.8897, 0.8034], ["O", 0.6322, 0.8549, 0.5514], ["O", 0.0272, 0.0194, 0.6977], ["O", 0.4575, 0.0227, 0.9052], ["Ca", 0.1663, 0.6388, 0.6061], ["O", 0.1194, 0.6383, 0.4036], ["Si", 0.7767, 0.1594, 0.6842], ["Ca", 0.3276, 0.177, 0.768], ["O", 0.2128, 0.0689, 0.5094], ["Ca", 0.2823, 0.6316, 0.5266], ["Ca", 0.9593, 0.9957, 0.9356], ["Ca", 0.8386, 0.8032, 0.5574], ["Ca", 0.8894, 0.2013, 0.845], ["Ca", 0.9733, 0.1563, 0.7549], ["O", 0.9551, 0.4653, 0.4373], ["O", 0.7159, 0.3174, 0.444], ["O", 0.196, 0.5124, 0.9584], ["Ca", 0.6799, 0.101, 0.7769], ["O", 0.9779, 0.6941, 0.7103], ["O", 0.2336, 0.7864, 0.4456], ["O", 0.0686, 0.8135, 0.6361], ["O", 0.566, 0.6351, 0.8004], ["O", 0.2765, 0.8702, 0.8076], ["O", 0.4107, 0.3657, 0.9823], ["O", 0.452, 0.3449, 0.6811], ["Ca", 0.815, 0.4102, 0.5706], ["O", 0.6543, 0.2352, 0.5106], ["O", 0.2406, 0.1272, 0.7114], ["O", 0.7743, 0.0557, 0.9402], ["O", 0.2374, 0.3588, 0.7877], ["O", 0.6356, 0.2109, 0.6816], ["O", 0.8671, 0.176, 0.4861], ["O", 0.3957, 0.8473, 0.5325], ["Ca", 0.5106, 0.1924, 0.8677], ["Ca", 0.0384, 0.4616, 0.496], ["O", 0.2385, 0.9305, 0.6708], ["Ca", 0.2807, 0.6212, 0.9119], ["O", 0.1403, 0.0691, 0.7899], ["O", 0.1985, 0.5686, 0.4732], ["O", 0.5434, 0.3848, 0.8363], ["Ca", 0.4002, 0.48, 0.8019], ["O", 0.0494, 0.839, 0.7992], ["O", 0.6689, 0.6476, 0.9789], ["Ca", 0.9881, 0.491, 0.686], ["Si", 0.9854, 0.7251, 0.9097], ["Si", 0.6875, 0.3555, 0.8388], ["O", 0.5326, 0.0009, 0.4961], ["O", 0.4247, 0.3754, 0.4185], ["O", 0.3144, 0.9599, 0.9598], ["Ca", 0.6933, 0.9819, 0.6044], ["O", 0.7981, 0.7354, 0.4389], ["O", 0.2782, 0.1925, 0.4474], ["O", 0.6516, 0.7514, 0.8614], ["O", 0.0472, 0.7513, 0.9515], ["O", 0.9242, 0.8457, 0.8924], ["O", 0.3431, 0.2651, 0.6004], ["O", 0.4589, 0.5409, 0.9272], ["Si", 0.9071, 0.8116, 0.4587], ["O", 0.8596, 0.063, 0.8042], ["O", 0.6054, 0.1497, 0.9833], ["O", 0.3807, 0.1215, 0.8273], ["O", 0.2807, 0.8442, 0.6035], ["Ca", 0.34, 0.1971, 0.6587], ["Ca", 0.4572, 0.4522, 0.6198], ["O", 0.8622, 0.8673, 0.4979], ["O", 0.511, 0.2204, 0.7467], ["O", 0.1407, 0.2896, 0.5078], ["Ca", 0.4716, 0.7412, 0.593], ["Ca", 0.9578, 0.4972, 0.8604], ["Si", 0.0722, 0.2387, 0.9161], ["Ca", 0.8716, 0.8886, 0.8303], ["Si", 0.2498, 0.2051, 0.4936], ["Ca", 0.7415, 0.0275, 0.506], ["O", 0.3501, 0.8141, 0.8978], ["O", 0.0806, 0.5474, 0.8018], ["O", 0.6396, 0.4148, 0.7218], ["O", 0.6233, 0.5914, 0.4123], ["Ca", 0.2958, 0.0358, 0.5677], ["O", 0.3765, 0.2434, 0.513], ["Si", 0.5171, 0.931, 0.536], ["Ca", 0.7245, 0.7735, 0.9262], ["Si", 0.1618, 0.9253, 0.7861], ["O", 0.0437, 0.1924, 0.9602]]}, "structure_after_r2scan": {"lattice_angstrom": [[11.115, 0.0, 0.0], [0.0, 11.115, 0.0], [0.0, 0.0, 35.299]], "sites_fractional": [["Ga", 0.9858, 0.9735, 0.3852], ["Ga", 0.2895, 0.2797, 0.4005], ["Ga", 0.0086, 0.5041, 0.3907], ["Ga", 0.2867, 0.795, 0.3943], ["Ga", 0.5055, 0.0004, 0.3876], ["Ga", 0.7012, 0.2265, 0.3973], ["Ga", 0.5016, 0.4887, 0.3895], ["Ga", 0.7113, 0.7148, 0.3928], ["P", 0.1355, 0.3704, 0.3584], ["As", 0.3718, 0.1329, 0.354], ["P", 0.1349, 0.8759, 0.3525], ["As", 0.373, 0.6305, 0.3565], ["P", 0.6256, 0.3665, 0.3516], ["As", 0.868, 0.1319, 0.3592], ["P", 0.6283, 0.8686, 0.354], ["As", 0.8682, 0.622, 0.3531], ["Ga", 0.0086, 0.2512, 0.3172], ["Ga", 0.2471, 0.0071, 0.314], ["Ga", 0.0031, 0.7466, 0.3152], ["Ga", 0.2449, 0.5019, 0.3167], ["Ga", 0.5022, 0.2479, 0.3135], ["Ga", 0.7479, 0.0001, 0.3155], ["Ga", 0.5034, 0.7468, 0.3149], ["Ga", 0.7448, 0.4974, 0.3139], ["P", 0.125, 0.125, 0.2755], ["As", 0.375, 0.375, 0.2755], ["P", 0.125, 0.625, 0.2755], ["As", 0.375, 0.875, 0.2755], ["P", 0.625, 0.125, 0.2755], ["As", 0.875, 0.375, 0.2755], ["P", 0.625, 0.625, 0.2755], ["As", 0.875, 0.875, 0.2755], ["Ga", 0.0044, 0.0, 0.2362], ["Ga", 0.2456, 0.25, 0.2362], ["Ga", 0.0044, 0.5, 0.2362], ["Ga", 0.2456, 0.75, 0.2362], ["Ga", 0.5044, 0.0, 0.2362], ["Ga", 0.7456, 0.25, 0.2362], ["Ga", 0.5044, 0.5, 0.2362], ["Ga", 0.7456, 0.75, 0.2362], ["P", 0.125, 0.375, 0.1968], ["As", 0.375, 0.125, 0.1968], ["P", 0.125, 0.875, 0.1968], ["As", 0.375, 0.625, 0.1968], ["P", 0.625, 0.375, 0.1968], ["As", 0.875, 0.125, 0.1968], ["P", 0.625, 0.875, 0.1968], ["As", 0.875, 0.625, 0.1968], ["Ga", 0.0044, 0.25, 0.1574], ["Ga", 0.2456, 0.0, 0.1574], ["Ga", 0.0044, 0.75, 0.1574], ["Ga", 0.2456, 0.5, 0.1574], ["Ga", 0.5044, 0.25, 0.1574], ["Ga", 0.7456, 0.0, 0.1574], ["Ga", 0.5044, 0.75, 0.1574], ["Ga", 0.7456, 0.5, 0.1574], ["P", 0.125, 0.125, 0.1181], ["As", 0.375, 0.375, 0.1181], ["P", 0.125, 0.625, 0.1181], ["As", 0.375, 0.875, 0.1181], ["P", 0.625, 0.125, 0.1181], ["As", 0.875, 0.375, 0.1181], ["P", 0.625, 0.625, 0.1181], ["As", 0.875, 0.875, 0.1181], ["Ga", 0.9991, 0.0075, 0.0779], ["Ga", 0.2374, 0.2523, 0.0803], ["Ga", 0.0035, 0.5047, 0.0771], ["Ga", 0.2487, 0.7444, 0.0782], ["Ga", 0.5074, 0.9959, 0.079], ["Ga", 0.7504, 0.2478, 0.0792], ["Ga", 0.5013, 0.5074, 0.0794], ["Ga", 0.7483, 0.7493, 0.0767], ["P", 0.1244, 0.3727, 0.0386], ["As", 0.368, 0.1265, 0.0423], ["P", 0.1147, 0.8671, 0.0405], ["As", 0.3818, 0.6301, 0.0346], ["P", 0.635, 0.388, 0.0454], ["As", 0.8658, 0.1228, 0.0351], ["P", 0.6272, 0.8783, 0.0384], ["As", 0.8689, 0.6177, 0.0358], ["Ga", 0.9702, 0.2774, 0.9996], ["Ga", 0.2631, 0.9694, 0.0105], ["Ga", 0.965, 0.777, 1.0], ["Ga", 0.2724, 0.4734, 0.0011], ["Ga", 0.5228, 0.2514, 0.0136], ["Ga", 0.7226, 0.0045, 0.9914], ["Ga", 0.5406, 0.7368, 0.9961], ["Ga", 0.726, 0.4866, 0.9909], ["O", 0.2002, 0.2228, 0.8966], ["Si", 0.0599, 0.3939, 0.7835], ["Ca", 0.1402, 0.1298, 0.8391], ["O", 0.0742, 0.6546, 0.8864], ["Ca", 0.6393, 0.1854, 0.9279], ["O", 0.7706, 0.0318, 0.6544], ["O", 0.9648, 0.2729, 0.5754], ["O", 0.865, 0.6355, 0.9161], ["O", 0.7427, 0.7813, 0.6225], ["O", 0.3321, 0.5772, 0.5807], ["O", 0.7176, 0.4353, 0.8508], ["O", 0.0066, 0.7094, 0.4667], ["Ca", 0.9219, 0.1281, 0.6168], ["O", 0.697, 0.284, 0.7956], ["O", 0.1284, 0.5357, 0.6537], ["O", 0.8289, 0.0205, 0.5668], ["O", 0.3306, 0.5816, 0.8505], ["O", 0.8101, 0.4046, 0.5035], ["Ca", 0.3238, 0.9361, 0.4723], ["O", 0.6432, 0.2036, 0.8624], ["Ca", 0.94, 0.6401, 0.7643], ["O", 0.1763, 0.8651, 0.7359], ["Si", 0.7143, 0.6362, 0.6153], ["O", 0.7672, 0.1041, 0.7268], ["O", 0.0077, 0.267, 0.8019], ["O", 0.7941, 0.5426, 0.6416], ["Ca", 0.682, 0.4752, 0.7712], ["Ca", 0.0079, 0.5109, 0.9503], ["O", 0.7599, 0.6109, 0.5718], ["Si", 0.4883, 0.4103, 0.9459], ["Ca", 0.3166, 0.1799, 0.9477], ["Ca", 0.4967, 0.2252, 0.4616], ["O", 0.5699, 0.6113, 0.6224], ["O", 0.7683, 0.6914, 0.7938], ["Si", 0.523, 0.2809, 0.7081], ["O", 0.4589, 0.2949, 0.9195], ["O", 0.9862, 0.4332, 0.7449], ["Ca", 0.8741, 0.8407, 0.6713], ["Si", 0.4068, 0.9165, 0.9298], ["Ca", 0.1627, 0.6655, 0.8315], ["O", 0.6083, 0.3506, 0.5959], ["Si", 0.7579, 0.2787, 0.4863], ["O", 0.5963, 0.1102, 0.4157], ["Ca", 0.5016, 0.2285, 0.559], ["O", 0.5105, 0.8388, 0.9532], ["Ca", 0.1493, 0.3558, 0.5689], ["O", 0.9857, 0.1387, 0.8859], ["O", 0.8716, 0.3959, 0.98], ["Ca", 0.4089, 0.902, 0.8379], ["O", 0.9447, 0.9124, 0.4295], ["O", 0.8356, 0.255, 0.6673], ["O", 0.8546, 0.8799, 0.9812], ["Ca", 0.7632, 0.5211, 0.4502], ["Ca", 0.5333, 0.5575, 0.8676], ["O", 0.0991, 0.539, 0.5469], ["Si", 0.1459, 0.9744, 0.7046], ["Si", 0.6336, 0.7278, 0.8115], ["O", 0.4786, 0.0142, 0.5715], ["Si", 0.1306, 0.6648, 0.4448], ["Ca", 0.1364, 0.7029, 0.6875], ["Ca", 0.9867, 0.1292, 0.5284], ["O", 0.3962, 0.9066, 0.4133], ["O", 1.0, 0.3726, 0.9007], ["O", 0.6302, 0.3922, 0.9563], ["Ca", 0.6754, 0.3877, 0.6547], ["Si", 0.1445, 0.8989, 0.6245], ["O", 0.1144, 0.036, 0.6114], ["O", 0.5886, 0.8631, 0.8], ["O", 0.6265, 0.8596, 0.5462], ["O", 0.0029, 0.9867, 0.7009], ["O", 0.4492, 0.044, 0.9108], ["Ca", 0.1373, 0.6344, 0.5999], ["O", 0.1085, 0.6353, 0.4008], ["Si", 0.7508, 0.1444, 0.6835], ["Ca", 0.2936, 0.1714, 0.7652], ["O", 0.2061, 0.0673, 0.5095], ["Ca", 0.2692, 0.6205, 0.5218], ["Ca", 0.9367, 0.0043, 0.9351], ["Ca", 0.8245, 0.798, 0.5566], ["Ca", 0.8509, 0.1986, 0.8401], ["Ca", 0.9452, 0.1096, 0.7557], ["O", 0.9404, 0.4586, 0.4341], ["O", 0.7026, 0.314, 0.4435], ["O", 0.2024, 0.5093, 0.9572], ["Ca", 0.6478, 0.0805, 0.7771], ["O", 0.9524, 0.6799, 0.7041], ["O", 0.2258, 0.7779, 0.4444], ["O", 0.0341, 0.8047, 0.6288], ["O", 0.5491, 0.6113, 0.7993], ["O", 0.2528, 0.8315, 0.8063], ["O", 0.4075, 0.3672, 0.9847], ["O", 0.4212, 0.3276, 0.6777], ["Ca", 0.793, 0.4076, 0.5685], ["O", 0.6412, 0.2311, 0.5102], ["O", 0.2144, 0.1011, 0.7093], ["O", 0.7387, 0.0144, 0.9381], ["O", 0.2065, 0.3722, 0.7784], ["O", 0.6103, 0.1958, 0.6793], ["O", 0.8517, 0.169, 0.4849], ["O", 0.3901, 0.8268, 0.5293], ["Ca", 0.4198, 0.2032, 0.8658], ["Ca", 0.0234, 0.453, 0.492], ["O", 0.2057, 0.9039, 0.6675], ["Ca", 0.281, 0.6322, 0.9127], ["O", 0.1124, 0.0248, 0.7852], ["O", 0.1853, 0.5569, 0.4691], ["O", 0.4974, 0.3669, 0.8318], ["Ca", 0.3729, 0.4845, 0.7995], ["O", 0.0275, 0.7985, 0.7938], ["O", 0.6599, 0.6414, 0.9762], ["Ca", 0.9548, 0.4838, 0.6804], ["Si", 0.977, 0.7301, 0.9111], ["Si", 0.6364, 0.3226, 0.8357], ["O", 0.51, 0.0041, 0.496], ["O", 0.4179, 0.3728, 0.4177], ["O", 0.3012, 0.9648, 0.9608], ["Ca", 0.6702, 0.9698, 0.6031], ["O", 0.786, 0.7344, 0.4401], ["O", 0.2671, 0.1903, 0.4466], ["O", 0.6485, 0.7302, 0.8584], ["O", 0.0413, 0.7456, 0.9529], ["O", 0.9246, 0.8515, 0.8917], ["O", 0.3117, 0.2488, 0.5972], ["O", 0.4562, 0.5369, 0.9276], ["Si", 0.8994, 0.8085, 0.4583], ["O", 0.8311, 0.0417, 0.8049], ["O", 0.5994, 0.1341, 0.9877], ["O", 0.3355, 0.093, 0.8226], ["O", 0.248, 0.8403, 0.598], ["Ca", 0.2739, 0.214, 0.6579], ["Ca", 0.4339, 0.4452, 0.6162], ["O", 0.8619, 0.8673, 0.498], ["O", 0.4787, 0.201, 0.7433], ["O", 0.1254, 0.2832, 0.5065], ["Ca", 0.4361, 0.7377, 0.5905], ["Ca", 0.9039, 0.5094, 0.8646], ["Si", 0.0595, 0.2436, 0.9098], ["Ca", 0.8546, 0.863, 0.828], ["Si", 0.2391, 0.2033, 0.4928], ["Ca", 0.7253, 0.0187, 0.505], ["O", 0.3491, 0.8296, 0.8981], ["O", 0.0328, 0.5124, 0.8114], ["O", 0.6058, 0.3979, 0.7187], ["O", 0.6146, 0.5907, 0.4117], ["Ca", 0.2766, 0.0495, 0.5706], ["O", 0.3641, 0.2492, 0.5115], ["Si", 0.5007, 0.9233, 0.5341], ["Ca", 0.7124, 0.7865, 0.9266], ["Si", 0.1425, 0.883, 0.7818], ["O", 0.0501, 0.2055, 0.9557]]}, "definitions": "The barrier for holes is the channel's valence edge less the insulator's, and that for electrons is the insulator's conduction edge less the channel's. By our own rule, the glass's valence edge passes over one filled level for every 20 anions, which in oxides usually puts it 0.2 to 0.7 eV under the highest, and with nitrogen can put it further. Its conduction edge passes over up to as many empty levels that are spread over fewer than ten atoms.", "run_times": ["r²SCAN and HSE06 on the channel's crystal in our DFT code (8 atoms): 49 s on 16 vCPUs (AMD EPYC).", "melt, quench and vibrations of the glass with PET-MAD, 6 runs (115 atoms): 1,193 to 2,113 s each on 4 vCPUs (Intel Xeon).", "r²SCAN relaxation of the glass in our DFT code, 6 runs (115 atoms): 186 to 749 s each on 16 vCPUs (AMD EPYC).", "levels of the glass in our DFT code, once with HSE06 and twice with dielectric-dependent PBE0, 6 runs (115 atoms): 310 to 515 s each on 16 vCPUs (AMD EPYC).", "melt and quench of the insulator on the channel with PET-MAD, 10 runs (238 atoms): 510 to 1,295 s each on 16 vCPUs (AMD EPYC, Intel Xeon).", "r²SCAN relaxation of the stack in our DFT code, 10 runs (238 atoms): 265 to 829 s each on 16 vCPUs (AMD EPYC, Intel Xeon)."]}